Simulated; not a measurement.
{"formula": "Zr3Al4C6", "space_group": "R-3m", "property": "relaxed structure and formation energy", "method": {"name": "r²SCAN", "program": "dft", "known_error": "On alloys and other crystals with few anions or none in our tests, it missed measured formation enthalpies by 0.05 eV per atom and volumes by 1.5% on average. Its competing phases and elements may have used one too. Put on one zero, their energies agreed within 0.13 meV per atom in nine of ten, but about one magnetic run in fifty ended in another state."}, "notes": ["The hull is built from a list of measured and predicted phases of these elements, in the same method. Most of those were relaxed by a learned potential and then loosely by DFT, which in a few left the potential's cell as it was.", "In our tests the cohesive energies of 22 transition metals missed by 0.4 eV per atom on average, and a compound carries its elements' errors in proportion.", "The states at the Fermi level are averaged over about 0.1 eV.", "A label such as Zr1 counts that element's sites, in the structure's order.", "The formation energy is relative to ω-Zr (lower in r²SCAN than its usual form), fcc Al and graphite.", "Our list of phases has no other structure of this formula, so none was compared."], "values": {"formation_energy_eV_per_atom": -0.583, "energy_above_hull_meV_per_atom": 33, "cohesive_energy_eV_per_atom": 6.52, "band_gap_eV": 0.0, "states_at_fermi_level_per_eV_per_atom": 0.15, "unenhanced_sommerfeld_coefficient_mJ_per_K2_per_mol_of_atoms": 0.35, "density_g_per_cm3": 4.76, "volume_Å3_per_atom": 12.18, "magnetic_order": "none", "dimensions_of_bonding": 3, "is_polar": false, "nearest_neighbours_Å": {"Al–C": 1.94, "Zr–C": 2.35}, "neighbours": {"Zr1": "6 C at 2.36 Å and 12 Zr (6 at 3.33 and 6 at 3.34 Å) [ZrC₆ octahedron]", "Zr2": "6 C (3 at 2.35 and 3 at 2.38 Å), 3 Al at 3.00 Å and 9 Zr (3 at 3.33 and 6 at 3.34 Å) [ZrC₆ octahedron]", "Al1": "4 C (3 at 1.96 and 1 at 2.16 Å) and 3 Al at 2.66 Å [AlC₄, with angles of 100 and 117°]", "Al2": "4 C (1 at 1.94 and 3 at 2.13 Å), 3 Al at 2.97 Å and 3 Zr at 3.00 Å [AlC₄ tetrahedron, angles 103 to 115°]", "C1": "3 Al at 2.13 Å and 3 Zr at 2.38 Å", "C2": "5 Al (1 at 1.94, 3 at 1.96 and 1 at 2.16 Å)", "C3": "6 Zr (3 at 2.35 and 3 at 2.36 Å)"}, "lowest_mixture_of_other_formulas": [{"formula": "Zr2Al3C4", "space_group": "P6_3/mmc", "share_of_atoms": 0.692, "formation_energy_eV_per_atom": -0.609, "structure_is_from": "the Materials Project"}, {"formula": "Zr3Al3C5", "space_group": "P6_3/mmc", "share_of_atoms": 0.282, "formation_energy_eV_per_atom": -0.689, "structure_is_from": "the Materials Project"}, {"formula": "C", "share_of_atoms": 0.026}], "energy_above_that_mixture_meV_per_atom": 33}, "measured": ["Measured at an unlisted temperature, in space group R3m: a = 3.318 Å and c = 48.977 Å (Sugiura et al., Journal of Solid State Chemistry 181, 2864, 2008; COD 1528899). The relaxed volume is 1.8% larger. The relaxed crystal is more symmetric than the measured one: its cell's shape differs by strains of up to 0.1%, and its atoms are displaced by up to 0.22 Å.", "Measured on Zr3Al4C6 (R3m): volume 11.97 Å³/atom (diffraction)."], "structure": {"cell": {"a": 3.34, "c": 49.188}, "sites": [["Zr", "3a", 0, 0, 0], ["Zr", "6c", 0, 0, 0.3885], ["Al", "6c", 0, 0, 0.148], ["Al", "6c", 0, 0, 0.2314], ["C", "6c", 0, 0, 0.0837], ["C", "6c", 0, 0, 0.192], ["C", "6c", 0, 0, 0.3055]], "relaxed_in": "r²SCAN", "before_relaxation": {"source": "a measured one from the Crystallography Open Database", "space_group": "R3m", "cell": {"a": 3.318, "c": 48.977}, "sites": [["Zr", "3a", 0, 0, 0], ["Zr", "3a", 0, 0, 0.2248], ["Zr", "3a", 0, 0, 0.6122], ["Al", "3a", 0, 0, 0.3806], ["Al", "3a", 0, 0, 0.462], ["Al", "3a", 0, 0, 0.7549], ["Al", "3a", 0, 0, 0.8437], ["C", "3a", 0, 0, 0.3075], ["C", "3a", 0, 0, 0.4195], ["C", "3a", 0, 0, 0.5269], ["C", "3a", 0, 0, 0.6946], ["C", "3a", 0, 0, 0.8051], ["C", "3a", 0, 0, 0.9166]]}}, "notes_on_the_results": {"notes": ["DFT reaches this structure both by itself and after a learned potential has taken the relaxation's first steps. No distortion of lower symmetry was looked for, except any that an order of spins or orbitals brings, so the crystal may be unstable against one.", "The crystal's relaxation began in space group R3m with 13 atoms in the primitive cell, and ended within 0.03 Å of the higher symmetry of space group R-3m.", "Through its 6 C, Zr1 shares edges with 12 Zr, and corners with 6 Zr (Zr–C–Zr 180°). Through its 6 C, Zr2 shares edges with 9 Zr and 3 Al, and corners with 3 Zr (Zr–C–Zr 180°) and 3 Al. Through its 4 C, Al1 shares edges with 3 Al, and corners with 10 Al (Al–C–Al 100 to 180°). Through its 4 C, Al2 shares edges with 3 Zr, and corners with 3 Zr and 10 Al (Al–C–Al 100 to 180°).", "The relaxed crystal is itself among the listed phases, one from the Materials Project, and the Materials Project or the COD lists a sample in its space group.", "No moments survive from a start with parallel spins.", "Its electrons could fill whole bands, but these overlap the next by at least 1.03 eV."]}, "run_times": {"relaxation_and_ground_state": ["r²SCAN single point, 5 runs (13 atoms): from 8 s (256 k-points, light settings) to 14 s (625 k-points) on 4 vCPUs (AMD EPYC), summing to 58 s.", "r²SCAN relaxation, 2 runs (13 atoms, 242 k-points): 6 s (3 steps) and 9 s (6 steps) on 16 vCPUs (AMD EPYC).", "r²SCAN relaxation (13 atoms, 121 k-points, 5 steps): 10 s on 4 vCPUs (AMD EPYC).", "r²SCAN single point with band energies (13 atoms, 361 k-points, bands at 165 k-points): 6 s on 16 vCPUs (AMD EPYC).", "Together these used 10 vCPU-minutes."]}}